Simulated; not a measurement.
{"material": "amorphous SiO₂/largely crystalline HfO₂ with an oxide layer of 50% Sm and 50% Sr", "family": "dipole layers between amorphous silica and largely crystalline hafnia", "design": {"dopant": "Sm", "codopant": "Sr", "share": 50}, "added_cations_1e14_per_cm2": {"Sm": 3.63, "Sr": 3.63}, "method": "Learned potentials made this structure. NEP89 quenched the two films, and PET-MAD relaxed them, and then, with every mass set to 25 u, melted the middle of the stack at 5000 K, held it at 3200 K for 4.5 ps, cooled it to 1400 K in 9 ps and then to 100 K, and relaxed it. r²SCAN in our DFT code at 500 eV (PAW, Γ point, dipole correction) then relaxed it for up to 12 steps, towards 0.12 eV/Å. Atoms tagged 0 stayed where the potentials put them, and those tagged 2 moved as one body. The undoped stacks' and crystalline oxides' values were calculated beforehand in our DFT code, with the same PAW files. A threshold shift is the vacuum step of a blank, which is the same stack with a layer of HfO₂, less this stack's. The learned potential is poor for open 4f shells, so it melted Y in place of Sm, and only the DFT relaxation tells the two apart. There Sm is trivalent, with its 4f electrons held in the core, so their levels are left out of the gap.", "check_against_measurements": "This method missed its check: for six elements, differences between mean shifts were 0.32 V off, where 0.25 was allowed and predicting no change gives 0.44. That supports a large change's direction, and not its size. The other quantities are unchecked. No measured shift was compared for Sm. Measured with Sr alone, in other stacks: the most negative of five caps of unknown dose (Kirsch et al., Applied Physics Letters, 2008), whose shifts were 0.25 to 0.6 V in size (Sivasubramani et al., VLSI Symposium 2007).", "limits": "There is no silicon channel, gate metal or fixed charge, and the layer was put at the interface by hand. The potentials have no explicit long-range electrostatics. PET-MAD's energies favour large dipoles more than r²SCAN's do, so it probably exaggerates differences between layers. The slab's free faces can set its gap. The melt's height is fixed by an assumed volume for each oxide, which the added thickness mostly repeats.", "note": "This is one small glass. Its step scatters from glass to glass by 0.6 to 1.2 V, depending on the layer, so only the mean of many is a prediction. A state's shares are as our DFT code divides it among the atoms, and another division would give other shares.", "caution": "Some of these results are doubtful; see the notes after them.", "zero_of_the_shifts": "The blank only adds HfO₂ to HfO₂, which should shift nothing, yet its vacuum step lies 0.26 ± 0.05 V from that of the stack with no layer, for an unknown cause. So the zero of these shifts is unsure by about that much, and those from the blank were mostly more negative than the measured ones.", "threshold_shift_of_all_cells_V": {"mean": -0.923, "standard_error": 0.067, "cells": 128, "mean_from_the_stack_with_no_layer": -0.659}, "r2SCAN": {"vacuum_step_hafnia_less_silica_eV": -1.603, "slab_gap_eV": 3.832, "highest_filled_state_shares": {"O": 0.94, "Si": 0.05, "Hf": 0.0, "Sr": 0.02, "Sm": 0.0}, "lowest_empty_state_shares": {"O": 0.4, "Si": 0.0, "Hf": 0.6, "Sr": 0.0, "Sm": 0.0}, "threshold_shift_V": -0.057, "largest_force_left_eV_per_angstrom": 0.045, "dopants": {"Sm": {"effective_coordination_number": 5.17, "oxygen_bond_angstrom": 2.311, "share_of_its_oxygens_on_Si": 0.29, "share_of_its_oxygens_on_Hf": 0.65}, "Sr": {"effective_coordination_number": 4.39, "oxygen_bond_angstrom": 2.498, "share_of_its_oxygens_on_Si": 0.41, "share_of_its_oxygens_on_Hf": 0.53}}, "Si_O_Si_bridges": 44, "oxygens_on_one_Si": 8, "O_O_bonds": 0}, "structure_from_the_learned_potentials": {"cell_angstrom": [10.5, 10.5, 29.0], "elements": "O O O O O O Si O O O O Si O Si O O O O O O Si Si O O O Si O O Si Si O O Si O O O Si Si O O O Si O Si O Si O O O O O Si Si Si O O Si Si O Si O Si O Si O O O Si O O O Si O Hf Hf O O Hf O Hf Hf O O Hf O O Hf O O O O O Hf Hf Hf O O O O O O Hf O Hf O O O Hf O Hf O Hf Hf Hf O O Hf O O O O O O Hf O O O O O O O O Hf O O O Hf Hf O O Hf Hf O O O O Sr Sr O Sr O Sr O Sm O O Sm Sm O Sm O O", "tags": "011100101001001010101011100101000010110010110100011001110010010011011101122211221122222221111111222122221222111221111121211112221121122121222111111111111111111111", "positions_angstrom": [[5.513, 0.102, 5.405], [9.467, 0.589, 9.552], [3.16, 5.978, 12.646], [6.451, 7.045, 9.999], [1.048, 9.253, 6.168], [4.401, 6.578, 8.293], [4.35, 3.578, 9.494], [0.268, 1.223, 5.364], [6.294, 2.006, 12.679], [9.171, 1.807, 7.35], [7.974, 6.078, 5.236], [4.796, 2.111, 12.048], [6.774, 4.021, 6.214], [9.333, 6.546, 7.977], [8.31, 0.357, 11.876], [2.059, 8.61, 8.482], [8.456, 8.785, 10.409], [5.366, 3.629, 8.295], [9.109, 6.481, 9.584], [2.837, 3.448, 8.855], [5.163, 7.641, 9.226], [8.251, 4.642, 6.014], [4.29, 4.863, 10.5], [5.587, 7.049, 13.186], [8.776, 2.788, 13.044], [6.03, 10.327, 8.419], [4.247, 4.987, 6.251], [6.72, 0.191, 9.838], [10.263, 1.562, 8.502], [2.396, 8.357, 10.079], [8.074, 7.434, 7.422], [4.642, 2.486, 5.996], [9.298, 1.867, 5.73], [9.106, 3.44, 5.292], [1.999, 1.662, 10.766], [2.879, 0.58, 5.904], [7.863, 1.462, 12.93], [3.314, 4.652, 11.784], [4.71, 0.629, 7.878], [7.489, 8.835, 5.309], [1.443, 0.627, 13.22], [4.408, 0.924, 6.288], [1.538, 7.196, 10.694], [2.336, 0.53, 11.902], [7.22, 0.104, 7.365], [4.02, 6.944, 13.67], [5.75, 8.758, 8.182], [9.016, 5.047, 7.403], [2.831, 7.26, 6.348], [3.929, 0.774, 12.329], [2.085, 9.644, 11.087], [1.318, 0.357, 6.284], [1.547, 7.996, 7.074], [1.707, 3.049, 10.007], [7.888, 7.981, 14.289], [1.837, 4.145, 11.245], [7.268, 7.373, 5.989], [4.265, 6.544, 6.671], [8.007, 6.682, 12.014], [5.257, 3.793, 6.683], [1.049, 0.831, 7.821], [7.176, 6.825, 13.421], [5.643, 7.14, 6.029], [7.098, 10.354, 5.753], [4.835, 2.348, 10.439], [4.051, 8.258, 10.21], [0.276, 7.023, 7.357], [8.253, 10.378, 10.342], [3.904, 6.154, 15.072], [0.275, 2.904, 9.27], [8.124, 0.929, 5.092], [7.982, 7.236, 10.481], [3.876, 9.566, 18.404], [0.421, 1.888, 23.478], [0.422, 7.143, 23.476], [5.674, 3.041, 23.899], [7.575, 2.294, 17.84], [5.562, 2.025, 17.237], [9.175, 8.292, 23.901], [9.172, 9.728, 22.372], [0.367, 1.019, 19.743], [9.13, 10.123, 20.245], [2.167, 8.29, 23.902], [7.421, 7.144, 23.481], [7.421, 0.639, 21.891], [3.921, 0.638, 21.889], [2.172, 4.477, 22.379], [5.672, 8.292, 23.908], [9.172, 5.85, 23.849], [5.721, 4.652, 20.258], [5.56, 1.789, 19.38], [3.509, 4.778, 17.936], [5.814, 8.722, 18.579], [1.932, 8.639, 18.644], [7.445, 1.01, 19.723], [0.072, 7.585, 19.091], [7.425, 3.365, 22.084], [3.922, 5.89, 21.894], [0.425, 5.881, 21.896], [7.424, 10.12, 18.164], [0.423, 3.356, 22.087], [3.921, 7.141, 23.48], [5.669, 0.601, 23.846], [2.171, 9.726, 22.371], [2.181, 1.942, 19.765], [0.422, 8.605, 22.078], [2.174, 5.848, 23.85], [5.673, 4.481, 22.375], [0.414, 10.066, 18.294], [3.81, 0.715, 19.703], [5.837, 8.319, 16.63], [5.671, 9.729, 22.377], [9.175, 4.479, 22.378], [7.303, 5.858, 19.708], [7.644, 7.779, 19.354], [9.189, 4.91, 20.089], [2.143, 3.16, 17.848], [5.704, 9.936, 20.271], [2.17, 3.038, 23.907], [5.73, 3.496, 16.003], [3.922, 3.364, 22.09], [2.188, 7.958, 16.844], [2.151, 4.535, 20.273], [3.903, 5.547, 19.745], [3.575, 1.708, 17.678], [9.171, 0.598, 23.845], [3.923, 8.612, 22.092], [0.421, 0.631, 21.893], [7.839, 5.301, 17.859], [9.114, 2.165, 19.873], [7.421, 5.891, 21.897], [0.296, 2.282, 18.016], [9.174, 8.907, 18.553], [9.172, 3.04, 23.904], [5.67, 5.85, 23.849], [2.455, 6.988, 19.664], [7.422, 1.895, 23.474], [0.614, 5.805, 19.78], [7.421, 8.612, 22.09], [2.17, 0.596, 23.843], [3.921, 1.891, 23.475], [9.172, 3.55, 18.087], [2.134, 9.952, 20.285], [8.998, 8.375, 16.671], [0.553, 4.927, 17.989], [5.636, 0.503, 16.083], [0.961, 7.911, 12.835], [5.574, 5.801, 16.617], [3.24, 8.327, 13.753], [0.6, 2.756, 14.079], [9.228, 3.89, 16.057], [3.615, 9.676, 15.712], [7.405, 5.522, 14.41], [9.063, 6.342, 15.795], [0.389, 6.296, 14.789], [5.345, 6.799, 18.978], [7.384, 9.641, 15.712], [7.555, 3.347, 14.877], [1.933, 3.564, 15.956], [2.014, 5.845, 16.113], [3.989, 3.422, 12.66], [7.872, 0.924, 14.461]]}, "structure_after_r2SCAN": {"cell_angstrom": [10.5, 10.5, 29.0], "elements": "O O O O O O Si O O O O Si O Si O O O O O O Si Si O O O Si O O Si Si O O Si O O O Si Si O O O Si O Si O Si O O O O O Si Si Si O O Si Si O Si O Si O Si O O O Si O O O Si O Hf Hf O O Hf O Hf Hf O O Hf O O Hf O O O O O Hf Hf Hf O O O O O O Hf O Hf O O O Hf O Hf O Hf Hf Hf O O Hf O O O O O O Hf O O O O O O O O Hf O O O Hf Hf O O Hf Hf O O O O Sr Sr O Sr O Sr O Sm O O Sm Sm O Sm O O", "tags": "011100101001001010101011100101000010110010110100011001110010010011011101122211221122222221111111222122221222111221111121211112221121122121222111111111111111111111", "positions_angstrom": [[5.513, 0.102, 5.405], [9.474, 0.572, 9.536], [3.098, 5.965, 12.664], [6.446, 7.048, 9.985], [1.048, 9.253, 6.168], [4.401, 6.578, 8.293], [4.346, 3.589, 9.491], [0.268, 1.223, 5.364], [6.26, 2.047, 12.67], [9.171, 1.807, 7.35], [7.974, 6.078, 5.236], [4.765, 2.127, 12.035], [6.774, 4.021, 6.214], [9.333, 6.546, 7.977], [8.322, 0.47, 11.846], [2.059, 8.61, 8.482], [8.442, 8.814, 10.46], [5.366, 3.629, 8.295], [9.1, 6.512, 9.586], [2.837, 3.448, 8.855], [5.155, 7.649, 9.223], [8.251, 4.642, 6.014], [4.272, 4.873, 10.502], [5.483, 7.142, 13.034], [8.721, 2.96, 12.962], [6.03, 10.327, 8.419], [4.247, 4.987, 6.251], [6.713, 0.2, 9.837], [10.263, 1.562, 8.502], [2.397, 8.367, 10.075], [8.074, 7.434, 7.422], [4.642, 2.486, 5.996], [9.298, 1.867, 5.73], [9.106, 3.44, 5.292], [2.012, 1.661, 10.715], [2.879, 0.58, 5.904], [7.869, 1.607, 12.865], [3.281, 4.664, 11.773], [4.71, 0.629, 7.878], [7.489, 8.835, 5.309], [1.402, 0.712, 13.175], [4.408, 0.924, 6.288], [1.548, 7.201, 10.688], [2.318, 0.55, 11.875], [7.22, 0.104, 7.365], [3.937, 7.053, 13.578], [5.75, 8.758, 8.182], [9.016, 5.047, 7.403], [2.831, 7.26, 6.348], [3.909, 0.783, 12.32], [2.063, 9.666, 11.063], [1.318, 0.357, 6.284], [1.547, 7.996, 7.074], [1.699, 3.054, 9.988], [7.705, 8.07, 14.268], [1.812, 4.141, 11.232], [7.268, 7.373, 5.989], [4.265, 6.544, 6.671], [7.969, 6.73, 12.019], [5.257, 3.793, 6.683], [1.049, 0.831, 7.821], [7.051, 6.897, 13.37], [5.643, 7.14, 6.029], [7.098, 10.354, 5.753], [4.827, 2.358, 10.433], [4.05, 8.273, 10.21], [0.276, 7.023, 7.357], [8.246, 10.409, 10.341], [3.869, 6.386, 15.043], [0.258, 2.908, 9.272], [8.124, 0.929, 5.092], [7.967, 7.261, 10.48], [3.677, 9.804, 18.406], [0.21, 2.163, 23.479], [0.21, 7.418, 23.477], [5.463, 3.316, 23.901], [7.361, 2.511, 17.79], [5.318, 2.26, 17.233], [8.964, 8.567, 23.902], [8.961, 10.003, 22.373], [0.158, 1.261, 19.748], [8.919, 10.374, 20.248], [1.955, 8.565, 23.903], [7.21, 7.419, 23.482], [7.21, 0.914, 21.893], [3.709, 0.913, 21.891], [1.96, 4.752, 22.38], [5.46, 8.567, 23.91], [8.96, 6.125, 23.851], [5.51, 4.913, 20.266], [5.351, 2.036, 19.386], [3.322, 4.994, 17.945], [5.61, 8.965, 18.584], [1.729, 8.895, 18.617], [7.225, 1.245, 19.717], [-0.124, 7.844, 19.112], [7.214, 3.64, 22.086], [3.71, 6.165, 21.895], [0.213, 6.156, 21.898], [7.216, 10.347, 18.156], [0.212, 3.63, 22.088], [3.71, 7.416, 23.482], [5.457, 0.876, 23.847], [1.959, 10.0, 22.372], [1.972, 2.193, 19.787], [0.21, 8.88, 22.079], [1.963, 6.123, 23.852], [5.462, 4.756, 22.376], [0.201, 10.316, 18.289], [3.594, 0.962, 19.699], [5.591, 8.569, 16.635], [5.46, 10.004, 22.378], [8.964, 4.754, 22.38], [7.102, 6.106, 19.729], [7.444, 8.018, 19.362], [8.987, 5.167, 20.115], [1.93, 3.386, 17.867], [5.5, 10.184, 20.268], [1.958, 3.312, 23.909], [5.468, 3.75, 16.046], [3.71, 3.638, 22.091], [1.989, 8.234, 16.81], [1.943, 4.798, 20.275], [3.694, 5.798, 19.741], [3.352, 1.919, 17.7], [8.959, 0.873, 23.846], [3.711, 8.887, 22.093], [0.21, 0.906, 21.894], [7.637, 5.5, 17.895], [8.879, 2.41, 19.873], [7.209, 6.166, 21.898], [0.09, 2.52, 18.054], [8.974, 9.144, 18.566], [8.96, 3.315, 23.906], [5.458, 6.125, 23.85], [2.256, 7.235, 19.618], [7.21, 2.17, 23.475], [0.407, 6.058, 19.774], [7.209, 8.887, 22.091], [1.959, 0.871, 23.844], [3.709, 2.166, 23.476], [8.954, 3.77, 18.106], [1.917, 10.202, 20.277], [8.84, 8.572, 16.697], [0.344, 5.171, 17.987], [5.47, 0.816, 15.982], [0.828, 8.012, 12.74], [5.45, 6.029, 16.652], [3.128, 8.424, 13.622], [0.52, 2.878, 13.979], [9.073, 4.062, 16.086], [3.49, 9.814, 15.613], [7.229, 5.609, 14.368], [8.929, 6.491, 15.774], [0.267, 6.484, 14.663], [5.146, 7.046, 18.984], [7.241, 9.835, 15.668], [7.357, 3.389, 14.926], [1.74, 3.703, 15.958], [1.908, 6.049, 16.049], [3.953, 3.431, 12.652], [7.926, 1.075, 14.4]]}, "notes_on_the_results": {"known_limit": "Where our DFT code holds a lanthanide's 4f shell in the core, it uses pslibrary's PAW files with an added f projector. That projector was set by agreement with VASP, so a repeat in VASP isn't wholly independent. "}, "run_times": ["melt and quench of 2 cells with the learned potential PET-MAD, 64 runs (162 atoms): 2,085 to 5,682 s each on 4 vCPUs (AMD EPYC, Intel Xeon).", "r²SCAN relaxation in our DFT code, 128 runs (162 atoms): 158 to 825 s each on 16 vCPUs (AMD EPYC, Intel Xeon).", "HSE06 single point in our DFT code, 4 runs (162 atoms): 717 to 1,024 s each on 16 vCPUs (Intel Xeon)."]}